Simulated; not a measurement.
{"step": "the O vacancy + H₂ → 2 H on its cations", "site": "a vacancy of O", "place": "0.8 Å into the amorphous Al₂O₃ from interface 1, the Ga face, (0001), of Al₀.₂₅Ga₀.₇₅N under Al₂O₃", "stack": "Al₂O₃ on Al₀.₂₅Ga₀.₇₅N(0001)", "series": ["the reactions of one O vacancy (at O161, a vacancy of O) in a stack of Al₂O₃ on Al₀.₂₅Ga₀.₇₅N(0001), by the reagent", "the step the O vacancy + H₂ → 2 H on its cations, at the O vacancy of amorphous Al₂O₃ in a stack of Al₂O₃ on Al₀.₂₅Ga₀.₇₅N(0001), by its depth at interface 1, the Ga face, (0001), of Al₀.₂₅Ga₀.₇₅N under Al₂O₃"], "model": "The clean cell has 285 atoms and is 11.5 × 11.5 Å in the plane. It repeats 13 Å of Al₀.₂₅Ga₀.₇₅N and 11 Å of amorphous Al₂O₃, with no vacuum. The cell is a periodic stack of 13 Å of Al₀.₂₅Ga₀.₇₅N(0001), at GaN's r²SCAN lattice in the plane, and 11 Å of amorphous Al₂O₃, of about 3.2 g/cm³. The alloy's Al atoms lie at random, while its band edges are those of an ordered crystal. The channel's two faces have 12 N–Al, 10 Ga–O, 4 Al–O, 3 N–H and 1 Ga–H bonds. The film has just enough oxygen to close every shell. The learned potentials NEP89 and PET-MAD melted the film and cooled it over about 110 ps, with restraints that kept the faces' chosen bonds, the layers and a small dipole, and hindered its crystallising. It was chosen from several such quenches for a clean gap and a weak field in the channel, in r²SCAN, as Al₂O₃ on GaN(0001), whose elements were then changed. r²SCAN made and undid 24 defects in it, to let it settle, and relaxed its atoms and its period. A real interface has many local structures, and this is only one model. The disorder of so small a cell leaves a built-in field of about 0.6 V/nm in the film, in HSE06, which shifts its levels with depth. The Al₂O₃ has partly ordered, following the crystal, with its O in five planes, so it is no true glass, though its band edges are taken as the glass's.", "method": "Plane-wave PAW DFT in our DFT code, with waves that fade out about a cutoff of 510 eV and end at 561, the one k-point (¼, ¼, ¼) and 0.01 eV of Gaussian smearing. A model of springs sketched routes for this step, with its possible partners and the sides from which they meet. A learned potential followed those, and proposed 3 routes. The meta-GGA r²SCAN took a single point at each one's top, and relaxed the ends of the lowest 2, with all atoms free in a fixed lattice. It ran a climbing-image nudged elastic band of five inner images on 1 of them. The screened hybrid HSE06 then relaxed that route's ends and band again. The values in the double range-separated hybrid HISS are single points on HSE06's structures. The values in r²SCAN+rVV10 and the GGA RPBE are single points on r²SCAN's structures. The periodic images of each stage's fitted dipole are removed by this study's own model of layered dielectrics. Every functional's start, top and end were solved with a search for lower electronic states. This is one step at one site of one model, and another mechanism can be lower. The energies have no vibrations, tunnelling or temperature.", "known_errors": "Against 10 measured activation energies of H₂'s reaction with dangling bonds and of the H's loss, with zero-point terms, HSE06 was 0.35 eV off on average (16% of their size). That missed our marks, but beat predicting no change between like cases. The others' mean misses were: HISS 0.36 eV (17%), r²SCAN 0.39 eV (18%). At the Si and Ge of a channel, its barriers counted from H₂ in the gas were on average 0.33 eV too low (21%), and its energies to free an H atom 0.48 eV too high (18%). Some of the measured barriers count from H₂ dissolved in the oxide, which could move that first error by 0.1 eV (6%) either way. Those are all in Si, SiGe, SiC or SiO₂, and no other material's, passivant's or step's energy was checked. In 162 cases drawn at random, a wider search from another seed found a top over 0.1 eV lower in r²SCAN for 11, by up to 1.05 eV (65% of its barrier). In 124 cases, VASP's r²SCAN barrier on the same structures differed by 0.01 eV on average (0.9%). A site alone was relaxed once from the clean stack's structure, with no search for lower forms. ", "notes": ["In HSE06 and r²SCAN the program warned that an end may lie above its minimum, which would make the barrier from it too low.", "In HSE06 the path passes a well of at least 0.64 eV, so it is more than one step, and only one of its tops was climbed.", "In HSE06 the path dips at least 0.09 eV under its end on that side of the top, so the barrier from that dip is higher.", "In r²SCAN the path passes a well of at least 0.59 eV, so it is more than one step, and only one of its tops was climbed.", "In r²SCAN the path dips at least 0.06 eV under its end on that side of the top, so the barrier from that dip is higher.", "In r²SCAN another route's end, with the products placed otherwise, lies 0.61 eV under this one's, so the barrier from there is that much higher."], "conventions": "The reaction energy is the end's less the start's. Each is this route's own local minimum, with the reactants or the products side by side, and their lowest form can lie well under it. Atoms keep their numbers in the clean stack, but for added ones and the site's own H, which follow those, and z runs across the layers. Each near atom is given in one periodic image, so a bond may cross the cell's edge. An IAO charge is an atom's charge in our DFT code's intrinsic atomic orbitals.", "bonds_in_HSE06": {"broken": ["Ga146–Al211", "H286–H287"], "formed": ["Ga146–H286", "Al200–H287", "Al211–H287"]}, "barrier_eV": {"HSE06": 0.68, "HISS": 0.74, "r²SCAN": 0.6, "r²SCAN+rVV10": 0.6, "RPBE": 0.66}, "reverse_barrier_eV": {"HSE06": 0.98, "HISS": 1.18, "r²SCAN": 0.9, "r²SCAN+rVV10": 0.88, "RPBE": 0.75}, "reaction_energy_eV": {"HSE06": -0.3, "HISS": -0.44, "r²SCAN": -0.3, "r²SCAN+rVV10": -0.28, "RPBE": -0.09}, "eV over the neutral site alone and H₂ in the gas": {"start": {"HSE06": 0.95, "HISS": 0.9, "r²SCAN": 0.91, "r²SCAN+rVV10": 0.8, "RPBE": 1.37}, "top": {"HSE06": 1.63, "HISS": 1.64, "r²SCAN": 1.51, "r²SCAN+rVV10": 1.4, "RPBE": 2.03}, "end": {"HSE06": 0.65, "HISS": 0.46, "r²SCAN": 0.61, "r²SCAN+rVV10": 0.52, "RPBE": 1.27}}, "agreement_of_the_functionals": {"spread_of_the_barrier": "0.14 eV, or 21% of HSE06's barrier", "all_give_the_reaction_energy_one_sign": true}, "paths": {"HSE06": {"distance_along_it_angstrom": [0.0, 0.74, 1.71, 3.02, 4.23, 5.43, 6.69], "uncorrected_energy_eV": [0.0, 0.07, 0.68, -0.39, -0.34, 0.25, -0.3], "lengths_angstrom": {"Ga146–Al211": [2.77, 2.81, 3.09, 3.28, 3.26, 3.18, 3.33], "Ga146–H286": [3.22, 3.14, 2.86, 3.56, 2.99, 1.83, 1.54], "Al200–H286": [3.33, 3.57, 3.44, 3.52, 3.62, 3.51, 2.95], "Al200–H287": [3.7, 3.17, 2.83, 2.41, 2.32, 2.09, 1.79], "Al211–H287": [2.9, 2.66, 2.45, 1.97, 1.93, 1.79, 1.69], "H286–H287": [0.75, 0.75, 1.11, 2.57, 2.43, 2.22, 2.03]}}, "r²SCAN": {"distance_along_it_angstrom": [0.0, 0.72, 1.63, 2.89, 4.08, 5.18, 6.41], "uncorrected_energy_eV": [0.0, 0.08, 0.6, -0.37, -0.33, 0.22, -0.3], "lengths_angstrom": {"Ga146–Al211": [2.76, 2.8, 3.08, 3.26, 3.25, 3.18, 3.32], "Ga146–H286": [3.21, 3.1, 2.84, 3.5, 2.91, 1.83, 1.54], "Al200–H286": [3.33, 3.51, 3.45, 3.51, 3.62, 3.48, 2.98], "Al200–H287": [3.69, 3.18, 2.83, 2.41, 2.3, 2.08, 1.78], "Al211–H287": [2.9, 2.62, 2.44, 1.96, 1.91, 1.79, 1.68], "H286–H287": [0.75, 0.75, 1.13, 2.52, 2.42, 2.22, 2.04]}}}, "hydrogen's_vibrations_in_r²SCAN": {"moving_atoms_with_all_others_held": ["H286", "H287"], "harmonic_modes_per_cm": {"start": [291, 480, 679, 883, 920, 4284], "top": ["860i", 819, 943, 1030, 1169, 1434], "end": [666, 834, 1051, 1397, 1628, 1995], "H₂ in the gas": [4437]}, "zero_point_energy_to_add_eV": {"barrier": {"H": -0.133, "D": -0.094}, "top_over_H₂_in_the_gas": {"H": 0.06, "D": 0.04}, "reverse_barrier": {"H": -0.135, "D": -0.095}, "reaction_energy": {"H": 0.002, "D": 0.002}}}, "rates": {"about": "Estimates as (kT/h) exp(−barrier/kT), with any zero-point term above, and with no entropy or tunnelling. They are for atoms that already lie as at that end, so the supply of a reactant isn't in them. A barrier under 0.15 eV has none, nor has a path with no top between its ends, or an end that is held or that lies over a dip. The isotope ratio is from the harmonic partition functions of the modes above. An error of 0.1 eV is a factor of 18 at 125 °C, and of 6 at 400 °C.", "forward at 125 °C": {"log10_per_second": {"HSE06": 6.0, "HISS": 5.2, "r²SCAN": 7.0, "r²SCAN+rVV10": 7.0, "RPBE": 6.2}, "spread_in_decades": 1.8, "rate_over_that_with_D_for_every_moving_H": 4.4}, "forward at 400 °C": {"log10_per_second": {"HSE06": 9.1, "HISS": 8.6, "r²SCAN": 9.7, "r²SCAN+rVV10": 9.7, "RPBE": 9.2}, "spread_in_decades": 1.1, "rate_over_that_with_D_for_every_moving_H": 2.8}, "reverse at 125 °C": {"log10_per_second": {"HSE06": 2.2, "HISS": -0.3, "r²SCAN": 3.2, "r²SCAN+rVV10": 3.5, "RPBE": 5.1}, "spread_in_decades": 5.4, "rate_over_that_with_D_for_every_moving_H": 3.2}, "reverse at 400 °C": {"log10_per_second": {"HSE06": 6.8, "HISS": 5.3, "r²SCAN": 7.4, "r²SCAN+rVV10": 7.6, "RPBE": 8.5}, "spread_in_decades": 3.2, "rate_over_that_with_D_for_every_moving_H": 2.1}}, "electrons_in_HSE06": {"gap of Al₀.₂₅Ga₀.₇₅N, eV": 3.71, "start": {"iao_charges": {"H286": 0.05, "H287": 0.06, "Al211": 1.09, "Ga146": 0.44, "Al200": 1.23}, "localised orbitals over the valence edge of Al₀.₂₅Ga₀.₇₅N": [{"eV": 1.37, "spin": "both", "filling": 1.0, "largest_shares": {"Ga146": 0.29, "Al211": 0.14, "N132": 0.12, "Al200": 0.06}}]}, "top": {"iao_charges": {"H286": -0.19, "H287": 0.05, "Al211": 1.22, "Ga146": 0.52, "Al200": 1.28}, "localised orbitals over the valence edge of Al₀.₂₅Ga₀.₇₅N": [{"eV": 1.61, "spin": "both", "filling": 1.0, "largest_shares": {"H286": 0.25, "H287": 0.14, "Ga146": 0.13, "N132": 0.06}}]}, "end": {"iao_charges": {"H286": -0.16, "H287": -0.27, "Al211": 1.22, "Ga146": 0.67, "Al200": 1.25}, "localised orbitals over the valence edge of Al₀.₂₅Ga₀.₇₅N": [{"eV": 0.66, "spin": "both", "filling": 1.0, "largest_shares": {"H286": 0.34, "H287": 0.15, "N131": 0.1, "Ga146": 0.07}}]}}, "ends_in_HSE06": {"start": [{"atom": "H286", "bonds_angstrom": {"H287": 0.749}}, {"atom": "H287", "bonds_angstrom": {"H286": 0.749}}, {"atom": "Al211", "bonds_angstrom": {"O165": 1.747, "O164": 1.807, "O232": 1.89, "O267": 2.098, "Ga146": 2.774}}, {"atom": "Ga146", "bonds_angstrom": {"N132": 2.042, "N128": 2.052, "N131": 2.053, "Al211": 2.774}, "bond_angles_degrees": [90.1, 97.2, 97.8, 103.6, 107.5, 155.5]}, {"atom": "Al200", "bonds_angstrom": {"O278": 1.827, "O162": 1.846, "O157": 1.852, "O177": 1.907, "O232": 1.964}}], "end": [{"atom": "H286", "bonds_angstrom": {"Ga146": 1.544}}, {"atom": "H287", "bonds_angstrom": {"Al211": 1.688, "Al200": 1.79}, "bond_angles_degrees": [116.0]}, {"atom": "Al211", "bonds_angstrom": {"H287": 1.688, "O165": 1.739, "O164": 1.834, "O232": 1.912, "O267": 1.949}}, {"atom": "Ga146", "bonds_angstrom": {"H286": 1.544, "N128": 1.967, "N131": 1.969, "N132": 2.031}, "bond_angles_degrees": [95.9, 102.1, 107.4, 108.9, 110.5, 130.9]}, {"atom": "Al200", "bonds_angstrom": {"H287": 1.79, "O278": 1.843, "O162": 1.855, "O157": 1.893, "O177": 1.913, "O232": 1.993}}]}, "near_atoms_in_HSE06_angstrom": {"start": {"H287": [0.3, -1.05, 0.53], "H286": [-0.07, -0.8, 1.13], "Ga146": [0.01, 0.83, -1.64], "Al211": [1.62, 1.53, 0.51], "O164": [2.46, -0.01, 0.09], "O177": [-1.38, 0.69, 1.89], "O156": [-1.94, -1.38, -0.21], "Al214": [-2.57, -0.06, 0.82], "Al279": [-0.83, -2.71, 0.68], "Al200": [-1.32, 2.26, 0.8], "O246": [1.0, -0.23, 2.75], "N131": [1.27, -0.56, -2.49], "O232": [0.43, 2.41, 1.68], "O157": [-2.65, 1.41, -0.17], "O160": [0.81, -2.87, -0.24], "N128": [-1.71, 0.21, -2.56], "Al255": [-0.02, 1.16, 3.07], "Al189": [2.81, -0.37, 1.89], "N132": [0.4, 2.63, -2.53], "O180": [0.17, -3.2, 2.15], "O165": [2.55, 2.87, -0.14], "O261": [2.46, -2.12, 2.09], "Al253": [0.97, -1.98, 3.27], "O267": [3.05, 1.52, 2.05], "O162": [-1.24, 3.82, -0.19], "Ga150": [2.22, 3.02, -1.97], "Al147": [-0.94, 3.83, -1.94], "O278": [-2.33, 3.25, 1.96], "Al204": [1.48, 3.44, 2.8], "Al275": [4.05, 3.09, 0.99], "Al228": [-2.42, 4.7, 0.92]}, "top, those over 0.1 Å from the start": {"H287": [0.0, 0.0, 0.0], "H286": [-0.13, -0.89, 0.65], "Ga146": [-0.02, 0.71, -1.72], "Al211": [1.78, 1.55, 0.64], "O177": [-1.45, 0.76, 1.93], "O156": [-2.17, -1.41, -0.27], "Al279": [-0.75, -2.55, 0.68], "Al200": [-1.4, 2.3, 0.87], "N132": [0.39, 2.56, -2.45]}, "end, those over 0.1 Å from the start": {"H287": [0.24, 1.9, -0.16], "H286": [-0.13, -0.06, -0.5], "Ga146": [-0.06, 0.58, -1.9], "Al211": [1.69, 1.73, 0.69], "O164": [2.37, 0.14, 0.07], "O177": [-1.3, 0.77, 1.86], "Al214": [-2.46, 0.01, 0.79], "Al200": [-1.19, 2.36, 0.81], "O246": [1.01, -0.2, 2.65], "N131": [1.33, -0.63, -2.61], "O232": [0.47, 2.57, 1.9], "O157": [-2.48, 1.45, -0.23], "O160": [0.79, -2.74, -0.2], "N128": [-1.82, 0.12, -2.66], "N132": [0.37, 2.48, -2.47], "O165": [2.62, 2.96, -0.11], "O162": [-1.23, 3.93, -0.18], "Al204": [1.54, 3.51, 2.99]}}, "run_times": ["r²SCAN relaxation in our DFT code (285 atoms): 55 s on 16 vCPUs (AMD EPYC).", "r²SCAN single point with a search for lower states in our DFT code, 5 runs (284 to 286 atoms): 111 to 177 s each on 16 vCPUs (AMD EPYC).", "sketches of the reaction's routes from a model of springs: 4 s on 2 vCPUs (AMD EPYC).", "searches for saddles and their ends with a learned potential, and not DFT (286 atoms): 82 s on one shared H100.", "r²SCAN single point in our DFT code, 3 runs (286 atoms): 39 to 58 s each on 16 vCPUs (AMD EPYC, Intel Xeon).", "r²SCAN relaxation of a reaction's end in our DFT code, 5 runs (284 to 286 atoms): 84 to 109 s each on 16 vCPUs (AMD EPYC, Intel Xeon).", "r²SCAN elastic band in our DFT code (286 atoms): 2,964 s on 16 vCPUs (Intel Xeon).", "HSE06 relaxation in our DFT code (285 atoms): 322 s on 16 vCPUs (AMD EPYC).", "HSE06 single point with a search for lower states in our DFT code (285 atoms): 36 s on one H200.", "HSE06 relaxation of a reaction's end in our DFT code, 3 runs (284 to 286 atoms): 310 to 939 s each on 16 vCPUs (AMD EPYC 9755, Intel Xeon 6975P-C).", "HSE06 elastic band in our DFT code (286 atoms): 118 s on one H100.", "HSE06 single point with a search for lower states in our DFT code, 4 runs (284 to 286 atoms): 665 to 1,457 s each on 32 vCPUs (AMD EPYC, AMD EPYC 9755, Intel Xeon).", "HISS single point with a search for lower states in our DFT code, 4 runs (284 to 286 atoms): 822 to 1,455 s each on 32 vCPUs (AMD EPYC, AMD EPYC 9755, Intel Xeon).", "HISS single point with a search for lower states in our DFT code (285 atoms): 59 s on one H200.", "RPBE single point with a search for lower states in our DFT code, 5 runs (284 to 286 atoms): 96 to 131 s each on 16 vCPUs (AMD EPYC, Intel Xeon).", "r²SCAN+rVV10 single point with a search for lower states in our DFT code, 5 runs (284 to 286 atoms): 117 to 524 s each on 16 vCPUs (AMD EPYC, Intel Xeon).", "r²SCAN displacements of hydrogen in our DFT code, 3 runs (286 atoms): 317 to 452 s each on 16 vCPUs (AMD EPYC)."]}